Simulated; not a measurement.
{"formula": "NbIrGa", "space_group": "P-6m2", "property": "optical response and colour of a metal", "method": {"name": "r²SCAN", "program": "dft", "known_error": "In our tests on 21 metals, its reflectance near 633 nm missed the measured one by 4 percentage points in the median, but by 19 to 28 in copper, TiN and AuAl₂, and in an earlier test by 38 in VN."}, "notes": ["The spectrum is that of independent particles, without local fields or spin–orbit coupling. The free electrons' damping isn't calculated, but taken as 0.1 eV. The transitions between bands are smeared by 0.1 eV, and their lifetimes, which would smooth peaks and dips, are left out.", "A reflectance is a flat surface's at normal incidence, and the colour is that of its mirror reflection in daylight. They and ε are means over polarisations. The film is free-standing and has that mean ε, and the sunlight is AM1.5G. The sphere is far smaller than the wavelength, and a value for a range is a mean over photon energy.", "The lowest plasmon is taken as the first energy at which ε₁ rises through zero with an ε₂ under 2, or under 5 if that zero is sharp. The strongest peak of energy loss can lie far higher. Over 8 eV ε₁ often grazes zero, so the plasmon can be many eV wide, and another zero could have counted. Its energy hasn't been tested against measurement."], "values": {"unscreened_plasma_energy_of_free_electrons_eV": 5.75, "least_unscreened_plasma_energy_over_polarisations_eV": 4.71, "polarisation_of_plasmon_and_onset": "along c", "lowest_plasmon_eV": 13.37, "interband_onset_eV": null, "reflectance_percent": {"450 nm": 58, "550 nm": 55, "633 nm": 50, "650 nm": 49}, "permittivity_at_633_nm": {"ε1": 22, "ε2": 21}, "interband_ε2": {"0.5 eV": 19, "0.75 eV": 4.8, "1 eV": 2.7, "1.25 eV": 5.4, "1.5 eV": 13, "2 eV": 22, "3 eV": 20, "5 eV": 17}, "colour_CIELAB": {"L*": 79, "a*": -4, "b*": -4, "C*": 5}, "sunlight_absorbed_by_an_opaque_piece_percent": 45, "daylight_through_a_10_nm_film_percent": 14, "width_of_hyperbolic_range_eV": 0.16, "absorption_of_a_small_sphere_in_water_um2_per_um3": {"400 to 700 nm": 8.8, "700 to 1350 nm": 5.1}, "mean_interband_ε2_from_800_to_2500_nm": 7.5}, "structure": {"cell": {"a": 4.326, "c": 2.854}, "sites": [["Nb", "1a", 0, 0, 0], ["Ir", "1d", "1/3", "2/3", 0.5], ["Ga", "1f", "2/3", "1/3", 0.5]], "relaxed_in": "r²SCAN", "starting_structure": "a calculated one from the Alexandria database"}, "ground_state": {"method": "r²SCAN", "program": "dft", "energy_above_hull_meV_per_atom": 16, "magnetic_order": "none"}, "notes_on_the_results": {"notes": ["The free electrons' plasma energy is 5.75 eV (4.7 across c and 7.4 along c). The plasmon is given for light polarised along c, where the crystal conducts best. That polarisation's ε₁ first rises through zero at 1.27 eV, but with an ε₂ of 9.9 that is too damped to count as a plasmon. The lowest zero that is sharp, or has little loss, is the plasmon at 13.37 eV.", "Up to 8 eV, the mean ε₂ of the transitions between bands has local peaks of 19 at 0.5 eV, 35 at 2.4 eV and 18 at 4.0 eV. For light polarised along c, the ε₂ of the transitions between bands is already over 1 at 0.3 eV, the lowest energy that is looked at, so no onset is given. A clear window, in which it stays under 1 just above the plasmon, is looked for only where the plasmon lies under 5 eV.", "At 633 nm, by axis, ε is 29 + 26i across c and 7.2 + 12i along c. Depending on the polarisation, it reflects 55% across c and 39% along c, a contrast of 15 points by the unrounded values.", "Between 0.5 and 5 eV, a small sphere of it in water absorbs with its most prominent peak at 0.92 eV, where its cross-section for each volume is 12 μm² per μm³ and ε is −3.4 + 5.4i for the polarisation that absorbs most. By 5 eV that cross-section has risen further, to 32. The sphere's plasmon needs ε₁ near −3.5 and a small ε₂.", "From 1.04 eV to 1.20 eV the crystal is hyperbolic: ε₁ is negative for one polarisation and positive for another, and in both larger in size than ε₂. The loss matters least at 1.15 eV, where ε is 11 + 5.5i across c and −13 + 6.5i along c. Its lower end is set by the positive ε₁, and just beyond it ε is 4.5 + 5.1i across c. Its upper end is set by the negative ε₁, and just beyond it ε is −6.6 + 7.1i along c.", "The remaining notes are on the crystal's structure and ground state.", "The crystal lies 16 meV per atom above another structure of this formula, one from OQMD in space group P-62m."]}, "run_times": {"this_property": ["r²SCAN single point with independent-particle optics (3 atoms, 1,500 k-points, 47 bands, k·p interpolation between the k-points): 22 s on 4 vCPUs (AMD EPYC)."]}}